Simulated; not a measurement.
{"material": "amorphous Si₆₄Mg₃₆ oxide", "nominal_atomic_percent": {"Mg": 13.64, "O": 62.12, "Si": 24.24}, "how_its_cells_were_made": "The learned potential PET-MAD-S 1.6 cooled 6 melts of about 99 atoms (starting temperature 3400 to 4200 K) at 75 to 92 K/ps, with its pressure corrected to DFT's, to 45% of their starting temperature, and then to 300 K in a few ps. VASP, in r²SCAN+rVV10 without spin, then relaxed each glass's atoms and volume at 0 K. Springs kept the hot anions from pairing. So fast a quench leaves more disorder than a real glass has, and the composition may really crystallise or unmix.", "cell": "Number 4 of 6. One cell's values scatter about the glass's.", "atoms_in_the_cell": {"Mg": 13, "O": 61, "Si": 24}, "structure": {"method": "A learned potential's quench, last relaxed in r²SCAN+rVV10 by our DFT code.", "cubic_cell_side_angstrom": 10.756, "positions_angstrom": {"Mg": [[2.21, 0.78, 9.25], [2.68, 9.84, 6.45], [5.07, 1.2, 1.69], [9.94, 0.56, 10.54], [0.06, 3.75, 10.66], [2.76, 2.08, 4.29], [1.2, 8.05, 0.83], [3.06, 5.15, 6.01], [3.99, 9.64, 0.13], [10.62, 7.16, 9.23], [7.41, 4.94, 2.78], [10.07, 6.02, 2.58], [4.68, 6.45, 4.08]], "O": [[4.48, 7.8, 9.7], [9.72, 9.69, 3.69], [2.64, 6.38, 4.53], [0.95, 7.23, 2.57], [8.35, 6.18, 1.58], [0.12, 7.54, 4.87], [8.27, 8.82, 1.67], [5.42, 4.94, 3.02], [8.36, 8.49, 5.47], [9.22, 8.17, 8.41], [7.96, 2.14, 7.98], [3.4, 0.85, 0.58], [0.99, 0.14, 0.24], [6.04, 9.96, 5.39], [5.99, 6.01, 8.44], [10.0, 7.66, 0.24], [2.93, 8.04, 7.27], [6.99, 1.49, 0.68], [4.48, 10.34, 3.21], [1.82, 4.48, 7.57], [7.65, 10.07, 7.45], [1.47, 0.43, 7.43], [1.36, 3.38, 3.91], [4.94, 5.84, 5.96], [7.07, 10.44, 3.18], [4.93, 3.3, 0.87], [5.62, 2.06, 6.88], [5.54, 5.59, 0.07], [6.01, 0.76, 9.13], [9.39, 2.42, 0.11], [7.17, 7.57, 10.37], [1.76, 7.66, 9.71], [7.58, 5.75, 6.39], [1.41, 2.47, 1.44], [0.33, 4.68, 1.64], [3.61, 4.41, 9.51], [10.22, 5.39, 6.51], [3.5, 0.76, 5.74], [2.34, 8.95, 4.25], [2.85, 8.95, 1.59], [8.01, 3.17, 2.4], [6.23, 7.94, 6.92], [1.46, 2.75, 9.6], [10.32, 3.09, 7.71], [10.64, 5.21, 9.19], [5.73, 10.13, 0.62], [9.98, 10.69, 8.55], [8.14, 10.25, 10.04], [3.16, 9.84, 9.14], [10.72, 9.58, 6.19], [9.74, 1.14, 6.23], [3.54, 3.31, 5.72], [8.89, 5.51, 4.1], [2.07, 0.41, 2.83], [5.65, 8.02, 3.6], [9.1, 0.62, 1.81], [4.29, 2.41, 3.07], [2.95, 4.54, 2.12], [8.59, 3.47, 5.74], [6.02, 3.37, 9.23], [3.38, 2.21, 8.09]], "Si": [[2.95, 9.78, 2.96], [5.82, 6.84, 9.82], [8.43, 7.52, 0.72], [1.54, 7.45, 4.05], [5.82, 9.57, 3.82], [1.48, 3.83, 2.4], [8.39, 2.11, 1.34], [9.88, 8.81, 5.05], [6.38, 2.11, 8.29], [10.71, 0.17, 7.08], [0.14, 4.58, 7.74], [8.84, 5.09, 5.63], [3.03, 8.25, 8.84], [7.08, 9.12, 6.28], [9.08, 2.47, 6.87], [8.54, 10.07, 2.62], [1.94, 0.98, 1.26], [4.03, 2.05, 6.55], [8.7, 9.62, 8.59], [4.41, 3.85, 2.36], [6.71, 0.19, 10.47], [5.05, 4.16, 10.25], [6.16, 6.33, 6.87], [2.56, 3.48, 8.72]]}}, "density": {"method": "The volume that VASP's r²SCAN+rVV10 gave after the learned potential's quench.", "known_error": "It was 4% from the measured density (root mean square) in 45 oxide glasses and dense films.", "g_per_cm3": 2.62}, "thermal_conductivity": {"method": "Calculated by the harmonic theory of Allen and Feldman, in r²SCAN+rVV10 without spin, by our plane-wave PAW DFT code. That relaxed the cell's atoms again at its volume, to 0.003 eV/Å, and found its force constants by perturbation theory, at 500 eV and Γ. They were interpolated to 4×4×4 wavevectors, with the long-ranged forces of the Born charges. A mode's diffusivity sums its couplings to the others by the heat flux, and we gave that sum's delta function a Gaussian's standard deviation of 1.5 meV, which is four spacings of the lower half of the modes. The modes have Bose–Einstein statistics, and the structure is frozen at every temperature. Anharmonicity, the long free paths of sound waves, any electrons' heat and a film's interfaces are left out.", "known_error": "It usually reads low, and it failed its check on films. For about 55 bulk oxide glasses at room temperature, it gave a median 0.8 of the measured value, and 0.65 to 1.1 for eight in ten. About a quarter of those were measured as diffusivities, which we multiplied by our own heat capacities. For 19 oxide and nitride films the median was 0.8 too, but that range was 0.5 to 1.6, and it predicted the changes between one laboratory's films no better than assuming none. In–Zn and In–Ga–Zn oxides read 0.45 to 0.75, and no oxide of Hf or Zr could be checked. Other temperatures are nearly unchecked, and the cold values can be much lower still, as Si₃N₄'s was at 100 K.", "at_300_k_w_per_m_k": 0.99, "along_x_y_and_z_at_300_k_w_per_m_k": [1.11, 0.905, 0.962], "by_temperature_w_per_m_k": {"100 K": 0.47, "150 K": 0.675, "200 K": 0.817, "250 K": 0.917, "300 K": 0.99, "400 K": 1.09, "500 K": 1.15, "600 K": 1.19}}, "dielectric_response": {"method": "Perturbation theory in r²SCAN+rVV10 by our DFT code, on a shifted 2×2×2 mesh, with the ions' part from the harmonic modes at Γ. One soft mode can dominate that part in a cell.", "known_error": "These weren't themselves checked against measurements. In 356 oxide cells both constants were a median 2% above those of a method in VASP, whose static constant erred by about 25% against measured oxides. That one was 1.6 to 1.8 times too high for five of nine films with much La or Zr, and only 0.4 to 0.6 of the four highest measured constants, those of Nb₂O₅, SrTa₂O₆, LaLuO₃ and a bismuth borate.", "electronic_dielectric_constant": 2.43, "static_dielectric_constant": 6.28, "mean_born_charges_e": {"Mg": 2.03, "O": -1.66, "Si": 3.11}}, "run_times": ["r²SCAN+rVV10 relaxation, perturbation theory with a field and Allen–Feldman sums in our DFT code (98 atoms): 340 s on 16 vCPUs (AMD EPYC)."]}